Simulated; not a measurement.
{"formula": "Ra3In2UO9", "space_group": "P-3m1", "property": "relaxed structure and formation energy", "method": {"name": "r²SCAN", "program": "dft", "known_error": "On compounds of Pa to Cm in our tests, with or without rVV10, it missed over 50 measured formation enthalpies by 0.07 to 0.08 eV per atom and 147 volumes by 2.2% on average."}, "notes": ["DFT took every step of the relaxation. No distortion of lower symmetry was looked for, except any that an order of spins or orbitals brings, so the crystal may be unstable against one.", "The values with spin–orbit coupling rest on a further run, with no atom moved. All the others leave it out. With Pa to Cm we haven't tested the coupling's effect on the formation energy against measurement, and it can differ much between functionals and between programs.", "The hull is built from a list of measured and predicted phases of these elements, in the same method. Most of those were relaxed by a learned potential and then loosely by DFT, which in a few left the potential's cell as it was.", "In our tests the cohesive energies of Th to Cm missed by up to 1 eV per atom.", "A label such as Ra1 counts that element's sites, in the structure's order.", "The formation energy is relative to bcc Ra, tetragonal In, α-U and O₂ molecules.", "Nearly all the compounds of Ra from which the hull is built are copies of like elements' compounds, so a missing competing phase is likelier than usual.", "Radium and uranium have no stable isotopes, so this crystal is radioactive.", "Where empty 5f levels set the gap, that in r²SCAN can be far narrower than a hybrid functional's, and we haven't tested it against measurement.", "With spin–orbit coupling a gap in r²SCAN is usually too narrow, so it needn't be nearer the real one than the gap without."], "structure": {"cell": {"a": 6.079, "c": 7.478}, "sites": [["Ra", "1a", 0, 0, 0], ["Ra", "2d", "1/3", "2/3", 0.3096], ["In", "2d", "1/3", "2/3", 0.8408], ["U", "1b", 0, 0, 0.5], ["O", "3e", 0.5, 0, 0], ["O", "6i", 0.1622, 0.8378, 0.6604]], "relaxed_in": "r²SCAN", "before_relaxation": {"source": "a guess, made by putting other elements into another crystal's structure, with its cell estimated from like compounds, by learned potentials and a fit to DFT's volumes", "space_group": "P-3m1", "cell": {"a": 6.109, "c": 7.531}, "sites": [["Ra", "1a", 0, 0, 0], ["Ra", "2d", "1/3", "2/3", 0.2996], ["In", "2d", "1/3", "2/3", 0.838], ["U", "1b", 0, 0, 0.5], ["O", "3e", 0.5, 0, 0], ["O", "6i", 0.1624, 0.8376, 0.6618]]}}, "values": {"formation_energy_eV_per_atom": -2.778, "energy_above_hull_meV_per_atom": 0, "cohesive_energy_eV_per_atom": 5.46, "band_gap_eV": 1.62, "gap_is_direct": false, "least_direct_gap_eV": 1.64, "density_g_per_cm3": 8.95, "volume_Å3_per_atom": 15.95, "magnetic_order": "none", "formation_energy_with_spin_orbit_eV_per_atom": -2.793, "band_gap_with_spin_orbit_eV": 1.47, "least_direct_gap_with_spin_orbit_eV": 1.51, "dimensions_of_bonding": 3, "is_polar": false, "nearest_neighbours_Å": {"U–O": 2.09, "In–O": 2.12, "Ra–O": 2.91}, "neighbours": {"Ra1": "12 O (6 at 3.04 and 6 at 3.06 Å) [RaO₁₂ cuboctahedron]", "Ra2": "12 O (3 at 2.91, 6 at 3.05 and 3 at 3.18 Å) [RaO₁₂ cuboctahedron]", "In": "6 O (3 at 2.12 and 3 at 2.25 Å) [InO₆ octahedron]", "U": "6 O at 2.09 Å [UO₆ octahedron]", "O1": "2 In at 2.12 Å (180° apart) and 4 Ra (2 at 2.91 and 2 at 3.04 Å)", "O2": "1 U at 2.09 Å, 1 In at 2.25 Å and 4 Ra (2 at 3.05, 1 at 3.06 and 1 at 3.18 Å)"}, "shortest_distances_of_other_pairs_Å": {"Ra–In": 3.51, "Ra–U": 3.74}, "lowest_mixture_of_other_formulas": [{"formula": "Ra2UO5", "space_group": "C2/c", "share_of_atoms": 0.533, "formation_energy_eV_per_atom": -3.276, "structure_is_by_analogy": true}, {"formula": "RaIn2O4", "space_group": "P2_1/m", "share_of_atoms": 0.467, "formation_energy_eV_per_atom": -2.111, "structure_is_by_analogy": true}], "energy_above_that_mixture_meV_per_atom": -46}, "notes_on_the_results": {"notes": ["Through its 12 O, Ra1 shares faces with 6 Ra, 6 In and 2 U, and corners with 12 Ra. Through its 12 O, Ra2 shares faces with 6 Ra, 5 In and 3 U, and corners with 12 Ra. Through its 6 O, In shares faces with 8 Ra, and corners with 3 In (In–O–In 180°) and 3 U. Through its 6 O, U shares faces with 8 Ra, and corners with 6 In.", "Another structure of this formula, one built by analogy with a form of Ba₃In₂UO₉, in space group Immm, lies 4 meV per atom below the crystal, which counts as a tie, and has nearly the same volume.", "The relaxed crystal is itself among the listed phases, one built by analogy with a form of Ba₃In₂UO₉.", "No moments survive from a start with parallel spins.", "The band gap is indirect, from Γ to A. The least direct gap lies at A."]}, "run_times": {"relaxation_and_ground_state": ["r²SCAN single point, 3 runs (15 atoms): from 12 s (36 k-points) to 29 s (144 k-points) on 4 vCPUs (Intel Xeon), summing to 64 s.", "r²SCAN relaxation (15 atoms, 36 k-points, 8 steps): 82 s on 4 vCPUs (Intel Xeon).", "r²SCAN single point with band energies, 2 runs (15 atoms, 36 k-points): 17 s (bands at 17 k-points) and 25 s (bands at 38 k-points) on 4 vCPUs (Intel Xeon).", "r²SCAN+SOC single point with band energies, 2 runs (15 atoms, 36 k-points): 44 s (bands at 8 k-points) and 4.0 min (with a search for the band edges over many further k-points) on 16 vCPUs (Intel Xeon).", "Together these used 89 vCPU-minutes."]}}